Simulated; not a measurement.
{"title": "A matched pair for the selective deposition of HfO₂: HfCl₄, with aniline as the inhibitor, on Cu(111) and on La₂O₃", "precursor": "HfCl₄ [hafnium tetrachloride]", "inhibitor": "aniline", "co-reactant": "H₂O [water]", "series": ["Selective deposition: HfCl₄ [hafnium tetrachloride], after aniline, on two surfaces. The first is bare Cu(111), and the second is each member in turn"], "method": "Plane-wave PAW DFT, on periodic slabs. Learned potentials quenched any glass and proposed the poses and paths, and r²SCAN+rVV10 refined the lowest, so it gives the structures, bond lengths and charges. The other functionals' energies are single points on those structures, with hybrids only where the slab has a gap. A lower pose or path may exist, and only a few sorts of first reaction were searched. On a layer those were up to three sorts at what is left of the surface, and one attack on the inhibitor.", "known_errors": "Such calculations failed our test of whether they predict a measured selectivity. A kinetic rule, which we fixed beforehand, turned their energies into a call of growth on one surface, on the other, or with no selectivity. It was right for 22 of 50 published cases (44%), where always saying “no selectivity” is right for 25. Of the 25 selective cases it got 6 and had 3 backwards, and it called 9 of the other 25 selective. Where all the functionals agreed it was right for 19 of 38. On 24 further cases it got 11, as does that same guess. This tests the slabs, the energies and that rule together, and says nothing of any one energy's accuracy. The simpler comparisons of rates that are given here weren't tested themselves, and neither they nor the methods' agreement should be read as a forecast of whether or where a film grows. Each surface is one small, ideal patch, which is taken to stay as it is. A rate is that of the most reactive site that was found, however scarce, so a face with few such sites can seem as reactive as one with many. Steps, grain boundaries, dirt, later reactions, the precursor's decomposition in the gas and the growth of nuclei are left out, so a ratio of first steps' rates isn't a film's selectivity. This method's transition states missed our check against measurements: r²SCAN+rVV10 put 18 of 19, mostly of small molecules on silicon and metals, lower against the gas than experiments do, and was off by 0.38 eV on average (76% of their mean size, or 3.7 decades in a rate at 250 °C), and rev-vdW-DF2 by 0.30 eV (59%). A second check judged r²SCAN+rVV10's mean errors by pass marks that we fixed beforehand. Its measurements are mostly of small molecules, and its desorptions mostly of weakly bound ones, near 200 K. The 55 free-energy barriers to desorption from metals were 22% off, mostly too high, which passes, but is no better than guessing one value for all (rev-vdW-DF2 was 30% off, mostly too low, and misses). Without Au and Ag r²SCAN+rVV10's error is 32%, which would miss. The 31 on bare oxides and graphite were 18% off, which passes (rev-vdW-DF2 was 29% off, and misses). The 20 prefactors of desorption were 1.5 decades off, mostly too high, which only just passes, but is no better than guessing one value for all. The 16 free-energy barriers to a first reaction on metals were 26% off, mostly too low, which misses (rev-vdW-DF2 was 26% off, mostly too low, and misses). The 14 free-energy barriers to a layer's decomposition on metals were 51% off, mostly too high, which misses, and is no better than guessing one value for all (rev-vdW-DF2 was 50% off, and misses). The worst was four times too high, in a perfect layer that left its fragments no free site, and 3 more layers gave no value. The 10 chances that a precursor reacts at a collision were 4.2 decades off, too high in 8, which misses, and is no better than guessing one value for all (rev-vdW-DF2 was 4.0 decades off, too high in 8, and misses). About half of those references are our estimates from the dose that saturates a face, whereas the calculation is for its best site. The 12 chances that H₂ or CH₄ reacts at a collision with a metal were 1.6 decades off, too high in 12, which passes (rev-vdW-DF2 was 1.0 decades off, too high in 10, and passes). The 43 full layers' densities were 27% off, which misses. On metals the outcome was right for 42 of 43 molecules that react on heating, and 18 of 27 that leave whole, which misses. Another 5 of its slowest cases hadn't ended. No rate was checked for a precursor of Mo, Ru or Hf, on a native oxide, or for any precursor on a layer. The La₂O₃ slab isn't in its lowest form. The values here count from the slab as it was prepared, unless they say otherwise. We didn't test whether a state has taken a lower form.", "definitions": "Energies are electronic ones, in eV, with no zero-point term. A binding energy, a top and a reaction energy count from the surface and the molecule apart, and are negative where they lie lower. A reaction's top is its highest saddle, or what stands in for one, and its products may lie higher still. Its barrier is that top above the whole molecule's bound state, as it's given. No barrier was searched between that state and the gas or a path's start, so the desorption barrier is taken as the binding's size. A reaction's values are those of the site where its path was followed, and its product may lie lower at another. A table of the fastest reaction's rates takes each method's own fastest at each temperature. But on a layer each reaction's way in from the gas was followed too, and gives the top where it's the harder step. A layer's loss counts from the intact layer, with any co-reactant apart. It's that of one of the better-held molecules, so a weaker one may go sooner, and the last ones later. A method that has no value for it is given r²SCAN+rVV10's in the fates. Those and the uptakes are a freshly dosed layer's, before any co-reactant. A star marks what is bound to the surface, and ·H a molecule or ligand that has taken up a hydrogen.", "rates": {"about": "Rates are by transition-state theory, from each named method's energies on r²SCAN+rVV10's structures, with a value for each temperature. The spread is the range of the methods' logarithms. rev-vdW-DF2 and optB88-vdW are close kin, so their agreement shows little. Gases are ideal, with their translation, rigid rotation, symmetry number and spin. Calculated vibrations are r²SCAN+rVV10's harmonic ones, of the whole molecule and of the surface's light atoms that it engages. A small imaginary one counts as real, and any under 50 cm⁻¹ is raised to that. Vibrations from the clean face are r²SCAN+rVV10's harmonic ones for the same sort of state without the inhibitor, so they leave out any entropy that crowding takes. Estimated vibrations come from a rule of ours, which turns a gas's rigid motions into soft vibrations and is fitted to calculated ones, so their prefactors are only typical ones. On 919 calculated states, most of them outside that fit, it misses the free energy's thermal part by 12% on average (about 13-fold in a rate at 280 °C), and by far more with bulky ligands, so it's shifted to match a like calculated state where there is one. Every site is taken to cover 0.2 nm², to match the calculated one, to ignore its neighbours and to trap each molecule that strikes it while it's empty. Desorption follows from that by detailed balance. “At once” marks a constant over kT/h, about 10¹³ s⁻¹, where this theory fails and no spread is given. A reaction's rate is how fast an unreacted site is converted for good, if that were its only reaction. A product can fall back until its by-product leaves, or until a further step uses it up, which is assumed to take a second. Only the time that a site spends unreacted is counted, so a rate can exceed that step's. A layer's group that leaves as a molecule counts as lost only once it's in the gas. An H atom that splits off an arriving molecule on a metal is assumed not to return. The rate includes the wait for a molecule, so it can't exceed the collisions, and methods that all reach that limit may still differ on the barrier. Tunnelling, other conformers and a weakly bound molecule's free gliding are left out, so the spread isn't the whole error. These are single steps on an ideal face, and not rates of growth.", "celsius": [150, 250, 350], "pressures_Pa": {"precursor": 10, "inhibitor": 100, "co-reactant": 100}}, "surfaces": {"Cu(111)": {"is": "bare Cu(111)", "work_function_eV": {"r²SCAN+rVV10": 4.93}}, "La₂O₃": {"is": "hydroxylated hexagonal La₂O₃(0001), with 10.0 OH per nm²", "note": "The ending has many forms. This is the lowest that a search found in this cell, and an adsorbate may bring about a lower one.", "slab's_band_edges_from_the_vacuum_eV": {"r²SCAN+rVV10": {"highest_filled": -4.61, "lowest_empty": -0.85}, "HSE06-D3(BJ)": {"highest_filled": -5.22, "lowest_empty": -0.83}}}}, "precursor_on_the_clean_surfaces": {"Cu(111)": {"cell": "0.88 nm², 64 atoms before the gas, 4×4 k-points and 510 eV", "whole_molecule": {"held_by": "4 bonds between its Hf and the face's Cu and 3 bonds between its Cl and the face's Cu", "shortest_distances_Å": {"its Hf to the face's Cu": 2.51, "its Cl to the face's Cu": 2.43}, "its_most_stretched_bond": "Hf–Cl, by 8%", "bader_charge_of_the_bound_molecule_e": -0.3, "binding_energy_eV": {"r²SCAN+rVV10": -1.24, "rev-vdW-DF2": -0.72, "optB88-vdW": -0.78, "spread": "0.52 eV (42%)"}, "vibrations": "calculated", "desorption": {"log10_prefactor_per_second_at_250_C": 16.5, "log10_rate_constant_per_second": {"r²SCAN+rVV10": [3.0, 5.6, 7.4], "rev-vdW-DF2": [9.2, 10.6, 11.6], "optB88-vdW": [8.5, 10.1, 11.1], "spread": [6.2, 5.0, 4.2]}}}, "fastest_reaction_by_r²SCAN+rVV10_at_250_C": {"equation": "HfCl₄ → HfCl₃* + Cl*", "doubts": ["Some of these results are doubtful; see the notes after them."], "sort": "scission of its Hf–Cl bond", "lengths_at_its_top_Å": {"Hf–Cl, parting": 2.95}, "bader_charge_of_the_gas's_atoms_at_its_end_e": -0.21, "reaction_energy_eV": {"r²SCAN+rVV10": -1.19, "rev-vdW-DF2": -0.71, "optB88-vdW": -0.77, "spread": "0.48 eV (40%)"}, "vibrations": "calculated", "log10_prefactor_per_second_at_250_C": 12.8, "notes_on_the_results": {"doubts": ["By r²SCAN+rVV10 at 250 °C its product mostly falls back, so its rate rests on the assumed further step, and would be higher if that is quicker, as when its parts move apart on the metal or one of them desorbs."]}}}, "La₂O₃": {"cell": "1.20 nm², 108 atoms before the gas, 1×1 k-points and 540 eV", "doubts": ["Some of these results are doubtful; see the notes after them."], "whole_molecule": {"held_by": "2 bonds between its Hf and the face's O, 3 bonds between its Cl and the face's La and 4 hydrogen bonds between its Cl and the face's H", "shortest_distances_Å": {"its Hf to the face's O": 1.97, "its Cl to the face's La": 3.15, "its Cl to the face's H": 2.24}, "its_most_stretched_bond": "Hf–Cl, by 11%", "bader_charge_of_the_bound_molecule_e": -0.33, "binding_energy_eV": {"r²SCAN+rVV10": -3.93, "rev-vdW-DF2": -3.44, "optB88-vdW": -3.64, "HSE06-D3(BJ)": -4.25, "ωB97M-V": -4.02, "spread": "0.81 eV (21%)"}, "vibrations": "calculated", "desorption": {"log10_prefactor_per_second_at_250_C": 19.0, "log10_rate_constant_per_second": {"r²SCAN+rVV10": [-26.5, -17.8, -11.9], "rev-vdW-DF2": [-20.7, -13.1, -8.0], "optB88-vdW": [-23.1, -15.0, -9.6], "HSE06-D3(BJ)": [-30.4, -20.9, -14.5], "ωB97M-V": [-27.6, -18.7, -12.7], "spread": [9.7, 7.8, 6.5]}}}, "fastest_reaction_by_r²SCAN+rVV10_at_250_C": {"equation": "HfCl₄ → HfCl₃* + Cl*", "doubts": ["Some of these results are doubtful; see the notes after them."], "sort": "scission of its Hf–Cl bond", "lengths_at_its_top_Å": {"Hf–Cl, parting": 3.61, "Hf–O, forming": 2.08, "Cl–La, forming": 4.55}, "bader_charge_of_the_gas's_atoms_at_its_end_e": -0.23, "reaction_energy_eV": {"r²SCAN+rVV10": -4.13, "rev-vdW-DF2": -3.65, "optB88-vdW": -3.84, "HSE06-D3(BJ)": -4.56, "ωB97M-V": -4.25, "spread": "0.91 eV (22%)"}, "vibrations": "calculated", "log10_prefactor_per_second_at_250_C": 12.9, "notes_on_the_results": {"doubts": ["By r²SCAN+rVV10 at 250 °C its product mostly falls back, so its rate rests on the assumed further step, and would be higher if that is quicker."]}}, "other_reactions": [{"equation": "O–H* + HfCl₄ → O–HfCl₃* + HCl", "doubts": ["Some of these results are doubtful; see the notes after them."], "notes_on_the_results": {"doubts": ["Its saddle is very loose, or another motion's."]}}], "notes_on_the_results": {"doubts": ["The face has rearranged under the bound molecule, in that 1 of its La–O and 1 of its O–H bonds parted. The binding includes that, and no barrier to it was searched for."]}}}, "inhibitor_on_the_clean_surfaces": {"Cu(111)": {"cell": "0.88 nm², 64 atoms before the gas, 4×4 k-points and 510 eV", "whole_molecule": {"held_by": "1 bond between its N and the face's Cu", "shortest_distances_Å": {"its N to the face's Cu": 2.21}, "bader_charge_of_the_bound_molecule_e": 0.06, "binding_energy_eV": {"r²SCAN+rVV10": -1.18, "rev-vdW-DF2": -0.86, "optB88-vdW": -0.96, "spread": "0.32 eV (27%)"}, "vibrations": "calculated", "desorption": {"log10_prefactor_per_second_at_250_C": 17.2, "log10_rate_constant_per_second": {"r²SCAN+rVV10": [4.3, 6.8, 8.4], "rev-vdW-DF2": [8.1, 9.8, 11.0], "optB88-vdW": [6.9, 8.9, 10.2], "spread": [3.8, 3.0, 2.6]}}}, "fastest_reaction_by_r²SCAN+rVV10_at_250_C": {"equation": "aniline → NHPh* + H*, by N–H scission", "doubts": ["Some of these results are doubtful; see the notes after them."], "sort": "scission of its N–H bond", "lengths_at_its_top_Å": {"N–H, parting": 1.62}, "bader_charge_of_the_gas's_atoms_at_its_end_e": -0.78, "reaction_energy_eV": {"r²SCAN+rVV10": -0.78, "rev-vdW-DF2": -0.26, "optB88-vdW": -0.29, "spread": "0.52 eV (67%)"}, "vibrations": "calculated", "log10_prefactor_per_second_at_250_C": 12.5, "notes_on_the_results": {"doubts": ["By r²SCAN+rVV10 at 250 °C its H could return within a second, so its rate holds only if that H is carried off.", "Its reaction energy is that of a lower form of the product, to which no way was calculated."]}}, "other_reactions": [{"equation": "aniline → C₆H₆N* + H*, by C–H scission", "r²SCAN+rVV10": {"reaction_energy_eV": -0.48}}]}, "La₂O₃": {"cell": "1.20 nm², 108 atoms before the gas, 1×1 k-points and 540 eV", "doubts": ["Some of these results are doubtful; see the notes after them."], "whole_molecule": {"held_by": "1 bond between its N and the face's La and 1 hydrogen bond between its H and the face's O", "shortest_distances_Å": {"its N to the face's La": 2.86, "its H to the face's O": 1.85}, "bader_charge_of_the_bound_molecule_e": -0.01, "binding_energy_eV": {"r²SCAN+rVV10": -1.12, "rev-vdW-DF2": -0.91, "optB88-vdW": -1.11, "HSE06-D3(BJ)": -1.3, "ωB97M-V": -1.14, "spread": "0.39 eV (35%)"}, "vibrations": "calculated", "desorption": {"log10_prefactor_per_second_at_250_C": 17.8, "log10_rate_constant_per_second": {"r²SCAN+rVV10": [5.6, 7.9, 9.5], "rev-vdW-DF2": [8.1, 10.0, 11.2], "optB88-vdW": [5.7, 8.0, 9.6], "HSE06-D3(BJ)": [3.5, 6.2, 8.1], "ωB97M-V": [5.3, 7.7, 9.3], "spread": [4.6, 3.8, 3.1]}}}, "fastest_reaction_by_r²SCAN+rVV10_at_250_C": {"equation": "OH* + aniline → NHPh* + H₂O", "sort": "condensation of its N–H with the face's O–H group", "lengths_at_its_top_Å": {"N–H, parting": 1.42, "H–O, forming": 1.12, "La–N, forming": 2.87}, "desorption_barrier_of_the_by_product_eV": {"r²SCAN+rVV10": 1.38, "rev-vdW-DF2": 1.27, "optB88-vdW": 1.32, "HSE06-D3(BJ)": 1.35, "ωB97M-V": 1.28, "spread": "0.11 eV (8%)"}, "vibrations": "calculated", "log10_prefactor_per_second_at_250_C": 12.6}, "other_reactions": [{"equation": "aniline → NHPh* + H*, by N–H scission", "doubts": ["Some of these results are doubtful; see the notes after them."], "r²SCAN+rVV10": {"reaction_energy_eV": -0.76}, "notes_on_the_results": {"doubts": ["At 250 °C its product mostly falls back.", "Its product is only a shoulder just past the saddle, and no settled form of it was found."]}}], "notes_on_the_results": {"doubts": ["The face has rearranged under the bound molecule, in that 2 of its La–O bonds parted. The binding includes that, and no barrier to it was searched for."]}}}, "inhibitor_layers": {"Cu(111)": {"form": "a layer of C₆H₆N from aniline, held by N–Cu bonds (aniline → C₆H₆N* + ½ H₂)", "height_Å": 6.4, "bonds_to_the_face": {"N–Cu": {"for_each_molecule": 2.0, "mean_Å": 2.04}}, "share_of_the_face_hidden_from_above": 1.0, "widest_opening_from_above_Å": 0.1, "widest_opening_with_one_missing_Å": 1.8, "energy_of_adding_the_first_eV": {"r²SCAN+rVV10": -0.46, "rev-vdW-DF2": -0.1, "optB88-vdW": -0.18, "spread": "0.36 eV (78%)"}, "loss_by_H₂O": {"equation": "C₆H₆N* + H₂O → aniline + OH*", "doubts": ["Some of these results are doubtful; see the notes after them."], "reaction_energy_with_the_by_product_in_the_gas_eV": {"r²SCAN+rVV10": 0.24, "rev-vdW-DF2": 0.18, "optB88-vdW": 0.34, "spread": "0.16 eV (67%)"}, "the_same_with_the_product_settled_to_a_lower_form_which_the_rates_do_not_use_eV": {"r²SCAN+rVV10": 0.1, "rev-vdW-DF2": 0.03, "optB88-vdW": 0.17, "spread": "0.14 eV (140%)"}, "vibrations": "calculated", "log10_rate_per_molecule_per_second": {"r²SCAN+rVV10": [0.7, 0.9, 1.0], "rev-vdW-DF2": [-0.9, -0.4, 0.0], "optB88-vdW": [-0.5, 0.0, 0.3], "spread": [1.3, 1.0]}, "notes_on_the_results": {"doubts": ["The layer is crowded, in that its weakest molecule gains 0.6 eV less than a lone one in r²SCAN+rVV10. Any one molecule's loss can relieve that, so a fast loss may only thin the layer."]}}, "notes_on_the_results": {"doubts": ["At 200 °C, with the inhibitor at 100 Pa and what it gives off at 0.1 Pa, this layer's free energy is about 1.2 eV a cell above that of the clean face, by r²SCAN+rVV10 and a lone molecule's thermal terms. So it would fill only with more of the inhibitor, or less of that gas."]}}, "La₂O₃": {"form": "a layer of C₆H₆N from aniline, held by N–La bonds, in place of some of the face's OH (aniline + OH* → C₆H₆N* + H₂O)", "doubts": ["Some of these results are doubtful; see the notes after them."], "molecules_in_the_cell": 4, "molecules_per_nm2": 3.3, "height_Å": 4.2, "bonds_to_the_face": {"N–La": {"for_each_molecule": 2.0, "mean_Å": 2.72}, "C–La": {"for_each_molecule": 0.2, "mean_Å": 3.1}}, "hydrogen_bonds": {"its N–H to the face's O": {"for_each_molecule": 0.2, "mean_Å": 2.06}}, "share_of_the_face_hidden_from_above": 0.91, "widest_opening_from_above_Å": 1.4, "widest_opening_with_one_missing_Å": 2.7, "face's_protons_left_in_the_cell": {"O–H": 8}, "energy_of_adding_the_first_eV": {"r²SCAN+rVV10": 0.17, "rev-vdW-DF2": 0.25, "optB88-vdW": 0.14, "HSE06-D3(BJ)": -0.07, "ωB97M-V": 0.16, "spread": "0.32 eV (188%)"}, "loss_by_heat": {"equation": "C₆H₆N* + H* → aniline", "doubts": ["Some of these results are doubtful; see the notes after them."], "reaction_energy_with_the_by_product_in_the_gas_eV": {"r²SCAN+rVV10": 1.44, "rev-vdW-DF2": 1.2, "optB88-vdW": 1.45, "ωB97M-V": 1.7}, "vibrations": "calculated", "log10_rate_per_molecule_per_second": {"r²SCAN+rVV10": [1.8, 5.0, 7.0], "rev-vdW-DF2": [4.7, 7.1, 8.4], "optB88-vdW": [1.7, 4.9, 7.0], "HSE06-D3(BJ)": [0.0, 3.5, 5.8], "ωB97M-V": [-1.3, 2.5, 5.0], "spread": [6.0, 4.6, 3.4]}, "notes_on_the_results": {"doubts": ["Bonds other than its own changed too, and the energies include that.", "The layer is crowded, in that its weakest molecule gains 0.5 eV less than a lone one in r²SCAN+rVV10. Any one molecule's loss can relieve that, so a fast loss may only thin the layer."]}}, "notes_on_the_results": {"doubts": ["At 200 °C, with the inhibitor at 100 Pa and what it gives off at 0.1 Pa, this layer's free energy is about 0.8 eV a cell above that of the clean face, by r²SCAN+rVV10 and a lone molecule's thermal terms. So it would fill only with more of the inhibitor, or less of that gas.", "Its first molecule's energy is +0.17 eV in r²SCAN+rVV10, where the separate calculation of its reactions on the clean face gave +0.62, at another site or in another pose or cell."]}}}, "precursor_on_a_full_layer": {"La₂O₃": {"note": "These take the layer as given, though r²SCAN+rVV10 doesn't show it to stay at 150 or 250 or 350 °C.", "cell": "1.20 nm², with 152 atoms in the slab and its layer, 1×1 k-points and a cutoff of 540 eV", "whole_molecule": {"held_by": "bonding of its Hf to an inhibitor's C, bonding of its Cl to the face's La and hydrogen bonding of its Cl to the face's H", "shortest_distances_Å": {"its Hf to an inhibitor's C": 2.54}, "height_of_its_Hf_above_the_undisturbed_layer's_highest_heavy_atom_Å": -0.7, "bader_charge_of_the_bound_molecule_e": -0.26, "binding_energy_eV": {"r²SCAN+rVV10": -0.75, "rev-vdW-DF2": -0.53, "optB88-vdW": -0.75, "HSE06-D3(BJ)": -0.85, "ωB97M-V": -0.95, "spread": "0.42 eV (56%)"}, "vibrations": "estimated", "desorption": {"log10_prefactor_per_second_at_250_C": 19.2, "log10_rate_constant_per_second": {"r²SCAN+rVV10": [10.8, 12.4, "at once"], "rev-vdW-DF2": ["at once", "at once", "at once"], "optB88-vdW": [10.8, 12.4, "at once"], "HSE06-D3(BJ)": [9.6, 11.5, 12.7], "ωB97M-V": [8.4, 10.5, 11.9]}}}}}, "precursor_on_a_layer_with_one_molecule_missing": {"Cu(111)": {"note": "These take the layer as given, though r²SCAN+rVV10 doesn't show it to stay at 350 °C.", "not_searched": ["The products of scission of its Hf–Cl bond didn't keep their bonds as DFT relaxed them."], "whole_molecule": {"held_by": "no bond or hydrogen bond, going by distances", "shortest_distances_Å": {"its Hf to an inhibitor's H": 3.23}, "height_of_its_Hf_above_the_undisturbed_layer's_highest_heavy_atom_Å": 3.1, "bader_charge_of_the_bound_molecule_e": -0.01, "binding_energy_eV": {"r²SCAN+rVV10": -0.38, "rev-vdW-DF2": -0.32, "optB88-vdW": -0.5, "spread": "0.18 eV (47%)"}, "vibrations": "estimated", "desorption": {"log10_rate_constant_per_second": {"r²SCAN+rVV10": ["at once", "at once", "at once"], "rev-vdW-DF2": ["at once", "at once", "at once"], "optB88-vdW": [11.8, 12.8, "at once"]}}}}, "La₂O₃": {"note": "These take the layer as given, though r²SCAN+rVV10 doesn't show it to stay at 150 or 250 or 350 °C.", "cell": "1.20 nm², with 141 atoms in the slab and its layer, 1×1 k-points and a cutoff of 540 eV", "whole_molecule": {"held_by": "bonding of its Hf to an inhibitor's N, bonding of its Hf to an inhibitor's C and hydrogen bonding of its Cl to the face's H", "shortest_distances_Å": {"its Cl to the face's H": 2.3, "its Hf to an inhibitor's C": 2.58, "its Hf to an inhibitor's N": 2.18}, "height_of_its_Hf_above_the_undisturbed_layer's_highest_heavy_atom_Å": -0.8, "bader_charge_of_the_bound_molecule_e": -0.22, "binding_energy_eV": {"r²SCAN+rVV10": -1.74, "rev-vdW-DF2": -1.47, "optB88-vdW": -1.75, "HSE06-D3(BJ)": -1.96, "ωB97M-V": -1.93, "spread": "0.49 eV (28%)"}, "vibrations": "estimated", "desorption": {"log10_prefactor_per_second_at_250_C": 19.2, "log10_rate_constant_per_second": {"r²SCAN+rVV10": [-1.0, 2.9, 5.5], "rev-vdW-DF2": [2.2, 5.4, 7.6], "optB88-vdW": [-1.1, 2.8, 5.4], "HSE06-D3(BJ)": [-3.6, 0.7, 3.7], "ωB97M-V": [-3.2, 1.1, 4.0], "spread": [5.8, 4.7, 3.9]}}}}}}